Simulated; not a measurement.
{"formula": "Zr3NbSn2C2", "space_group": "P3m1", "property": "plasma frequency and Fermi velocity", "method": {"name": "r²SCAN", "program": "The DFT code and BoltzTraP2 26.3.1", "known_error": "In our tests on 28 metals, its plasma frequencies missed the measured ones by 13% in the median and were mostly too high, most of all in the magnets Fe and FeSn, at 1.7 and 2.6 times the measured."}, "notes": ["BoltzTraP2 interpolated the bands from 182 irreducible k-points. The sums over the Fermi surface are at 300 K, without spin–orbit coupling. The plasma frequency is Drude's, unscreened. All electrons are taken to have one mean free path λ, which isn't calculated. Correlations that make electrons heavier are left out."], "values": {"plasma_frequency_eV": 4.34, "rms_fermi_velocity_1e5_m_per_s": 5.12, "resistivity_times_mean_free_path_1e-16_ohm_m2": 15.9, "lowest_plasma_frequency_eV": 3.08, "highest_plasma_frequency_eV": 4.84, "resistivity_times_mean_free_path_along_best_axis_1e-16_ohm_m2": 12.9, "resistivity_times_mean_free_path_along_worst_axis_1e-16_ohm_m2": 29.2}, "structure": {"cell": {"a": 3.333, "c": 14.502}, "sites": [["Zr", "1a", 0, 0, 0], ["Zr", "1a", 0, 0, 0.3349], ["Zr", "1b", "1/3", "2/3", 0.5089], ["Nb", "1b", "1/3", "2/3", 0.8333], ["Sn", "1a", 0, 0, 0.676], ["Sn", "1b", "1/3", "2/3", 0.1677], ["C", "1c", "2/3", "1/3", 0.4218], ["C", "1c", "2/3", "1/3", 0.9127]], "relaxed_in": "r²SCAN", "starting_structure": "a calculated one from the Open Quantum Materials Database"}, "ground_state": {"method": "r²SCAN", "program": "dft", "energy_above_hull_meV_per_atom": 12, "magnetic_order": "none"}, "notes_on_the_results": {"notes": ["The plasma frequency is 4.84 eV in the ab plane and 3.08 along c, with a root mean square of 4.34.", "The resistivity times λ is 12.9 × 10⁻¹⁶ Ω m² in the ab plane and 29.2 along c, with a harmonic mean of 15.9."]}, "run_times": {"this_property": ["r²SCAN single point with band energies (8 atoms, 432 k-points, bands at 88 k-points): 39 s on 4 vCPUs (Intel Xeon).", "r²SCAN single point with band energies, 2 runs (8 atoms, 432 k-points): 26 s (bands at 320 k-points) and 29 s (bands at 182 k-points) on 16 vCPUs (Intel Xeon).", "BoltzTraP2, band interpolation and Boltzmann transport, 2 runs (8 atoms, 7 bands): 7 s (88 irreducible k-points) and 7 s (182 irreducible k-points) on 4 vCPUs (AMD EPYC).", "Together these used 18 vCPU-minutes."]}}